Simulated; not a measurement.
{"formula": "Co2SiO4", "space_group": "Pnma", "property": "the elastic constants, and the bulk, shear and Young's moduli, in a hybrid", "method": {"name": "small strains in a hybrid, starting from the crystal as relaxed in HSEsol", "program": "dft", "run_in": "HSEsol", "as_run": ["The DFT code strained the relaxed crystal in HSEsol. Its stresses aren't corrected for its coarse k-mesh, since r²SCAN may not hold this insulator's state."], "in_general": "The crystal is strained slightly along each independent direction, in the hybrid that relaxed it and its own magnetic order. Each cell's atoms are relaxed on a coarse k-mesh, and r²SCAN's change of stress on a fine one corrects for that, except in a magnetic or correlated insulator, or where a strain nearly closes r²SCAN's gap. The moduli are Hill's means at 0 K. The DFT code relaxes the crystal and each strained cell's atoms, and gives the stresses. Our own scripts combine them and fit the constants."}, "caution": "Some of these results are doubtful; see the notes after them.", "structure": {"cell": {"a": 10.164, "b": 5.939, "c": 4.745}, "sites": [["Co", "4a", 0, 0, 0], ["Co", "4c", 0.2253, 0.25, 0.4926], ["Si", "4c", 0.4058, 0.25, 0.9272], ["O", "4c", 0.0536, 0.25, 0.7153], ["O", "4c", 0.4079, 0.25, 0.2682], ["O", "8d", 0.1634, 0.5319, 0.2792]], "relaxed_in": "HSEsol", "starting_structure": "a measured one from the Crystallography Open Database"}, "values": {"bulk_modulus_in_GPa": 159, "shear_modulus_in_GPa": 69, "Young's_modulus_in_GPa": 182}, "notes_on_the_results": {"notes": ["The DFT code strained the relaxed crystal in HSEsol. Its stresses aren't corrected for its coarse k-mesh, since r²SCAN may not hold this insulator's state.", "Elastic constants in GPa (atoms relaxed under strains of about 1%, x along a and y in the plane of a and b, averaged over magnetic domains): C₁₁ = 215, C₁₂ = 108, C₁₃ = 113, C₂₂ = 246, C₂₃ = 115, C₃₃ = 324, C₄₄ = 72.5, C₅₅ = 71.5, C₆₆ = 57.8.", "A polycrystal, by Hill's mean: bulk modulus 159 GPa, shear modulus 69.3 GPa, Young's modulus 182 GPa, Poisson's ratio 0.31."]}, "run_times": {"this_calculation": ["HSEsol relaxation in a fixed cell for the elastic constants, 13 runs (28 atoms, 16 k-points, spin-polarised): from 41 min (6 steps) to 96 min (9 steps) on 16 vCPUs, summing to 14 h."]}}